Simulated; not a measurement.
{"series": "Ions by the loss of X from Ti(NH2)2X, in the gas", "what_changes": "the ligand X", "about": "These values are gathered from the members' own records, and the series may have further members that aren't given here. A pair of members is compared in the methods that have both. The methods disagree on it if two put it in opposite orders, each by more than any stated margin, and it's otherwise too close to tell if one is within that margin. Signs are counted likewise. A percentage is null where the mean size is within the margin. Agreement between methods doesn't show that they're right.", "quantities": [{"quantity": "the threshold at 0 K of dissociative attachment, with the electron on what is lost, in eV", "methods_and_checks": ["A threshold is the least energy that an electron has to bring for the parts at rest, with no barrier or resonance calculated, and a negative one means that the step gives out energy. Single points in PySCF, in a triple-zeta basis with diffuse functions (quadruple zeta for CCSD(T)), on ωB97X-D3(BJ) structures, with a shared spin–orbit shift and, unless the value is vertical, zero-point energy. A member may never have been made. Each ion has the lowest form that any start reached. Other isomers weren't searched for, and may lie lower. Thresholds of attachment aren't checked against measurements."], "members": [{"member": "e⁻ + TiCp(NH2)2 → Ti(NH2)2 + Cp⁻ (X = Cp)", "ωB97M-V": 2.43, "PBE0-D3(BJ)": 2.41, "r²SCAN-D4": 2.41, "B2GP-PLYP-D3(BJ)": 2.51, "CCSD(T)": 2.69}, {"member": "e⁻ + TiCl(NH2)2 → Ti(NH2)2 + Cl⁻ (X = Cl)", "ωB97M-V": 1.44, "PBE0-D3(BJ)": 1.48, "r²SCAN-D4": 1.55, "B2GP-PLYP-D3(BJ)": 1.55, "CCSD(T)": 1.63}, {"member": "e⁻ + Ti(NH2)3 → Ti(NH2)2 + NH2⁻ (X = NH2, amido)", "ωB97M-V": 3.4, "PBE0-D3(BJ)": 3.45, "r²SCAN-D4": 3.48, "B2GP-PLYP-D3(BJ)": 3.44, "CCSD(T)": 3.53}, {"member": "e⁻ + Ti(NH2)2(NMe2) → Ti(NH2)2 + NMe2⁻ (X = NMe2, dimethylamido)", "ωB97M-V": 3.07, "PBE0-D3(BJ)": 3.09, "r²SCAN-D4": 3.11, "B2GP-PLYP-D3(BJ)": 3.2, "CCSD(T)": 3.35}], "agreement": {"margin": 0.05, "all methods": {"on_each_member's_sign": {"agree": 4, "disagree": 0}, "on_each_pair's_order": {"agree": 6, "disagree": 0}}, "PBE0-D3(BJ) against ωB97M-V": {"on_each_member's_sign": {"agree": 4, "disagree": 0}, "on_each_pair's_order": {"agree": 6, "disagree": 0}, "mean_difference": 0.0225, "mean_absolute_difference_as_percent_of_the_mean_size": 1.3, "mean_absolute_difference_in_changes_between_members_as_percent_of_their_mean_size": 3.5}, "r²SCAN-D4 against ωB97M-V": {"on_each_member's_sign": {"agree": 4, "disagree": 0}, "on_each_pair's_order": {"agree": 6, "disagree": 0}, "mean_difference": 0.0525, "mean_absolute_difference_as_percent_of_the_mean_size": 2.4, "mean_absolute_difference_in_changes_between_members_as_percent_of_their_mean_size": 6.6}, "B2GP-PLYP-D3(BJ) against ωB97M-V": {"on_each_member's_sign": {"agree": 4, "disagree": 0}, "on_each_pair's_order": {"agree": 6, "disagree": 0}, "mean_difference": 0.09, "mean_absolute_difference_as_percent_of_the_mean_size": 3.5, "mean_absolute_difference_in_changes_between_members_as_percent_of_their_mean_size": 4.6}, "CCSD(T) against ωB97M-V": {"on_each_member's_sign": {"agree": 4, "disagree": 0}, "on_each_pair's_order": {"agree": 6, "disagree": 0}, "mean_difference": 0.215, "mean_absolute_difference_as_percent_of_the_mean_size": 8.3, "mean_absolute_difference_in_changes_between_members_as_percent_of_their_mean_size": 8.0}}}, {"quantity": "the threshold at 0 K of dissociative ionisation, in eV", "methods_and_checks": ["A threshold is the least energy that an electron has to bring for the parts at rest, with no barrier or resonance calculated, and a negative one means that the step gives out energy. Single points in PySCF, in a triple-zeta basis with diffuse functions (quadruple zeta for CCSD(T)), on ωB97X-D3(BJ) structures, with a shared spin–orbit shift and, unless the value is vertical, zero-point energy. A member may never have been made. Each ion has the lowest form that any start reached. Other isomers weren't searched for, and may lie lower. The check that follows covers only the members that are marked as within it. On 16 measured thresholds of dissociative ionisation (of halomethanes, three hydrides and three carbonyls), ωB97M-V is off by a mean of 0.25 eV (2.1%), which passes the limit of 3% that was set beforehand, as do its trends."], "members": [{"member": "e⁻ + TiCp(NH2)2 → Ti(NH2)2⁺ + Cp + 2 e⁻ (X = Cp)", "note": "ωB97M-V is 0.35 eV from CCSD(T) for this value, so the main value is unsure.", "ωB97M-V": 10.54, "PBE0-D3(BJ)": 10.48, "r²SCAN-D4": 10.45, "B2GP-PLYP-D3(BJ)": 10.69, "CCSD(T)": 10.89}, {"member": "e⁻ + TiCl(NH2)2 → Ti(NH2)2⁺ + Cl + 2 e⁻ (X = Cl)", "ωB97M-V": 11.35, "PBE0-D3(BJ)": 11.34, "r²SCAN-D4": 11.48, "B2GP-PLYP-D3(BJ)": 11.4, "CCSD(T)": 11.54}, {"member": "e⁻ + Ti(NH2)3 → Ti(NH2)2⁺ + NH2 + 2 e⁻ (X = NH2, amido)", "ωB97M-V": 10.39, "PBE0-D3(BJ)": 10.33, "r²SCAN-D4": 10.37, "B2GP-PLYP-D3(BJ)": 10.43, "CCSD(T)": 10.64}, {"member": "e⁻ + Ti(NH2)2(NMe2) → Ti(NH2)2⁺ + NMe2 + 2 e⁻ (X = NMe2, dimethylamido)", "note": "ωB97M-V is 0.39 eV from CCSD(T) for this value, so the main value is unsure.", "ωB97M-V": 9.86, "PBE0-D3(BJ)": 9.83, "r²SCAN-D4": 9.87, "B2GP-PLYP-D3(BJ)": 10.01, "CCSD(T)": 10.25}], "agreement": {"margin": 0.05, "all methods": {"on_each_member's_sign": {"agree": 4, "disagree": 0}, "on_each_pair's_order": {"agree": 6, "disagree": 0}}, "PBE0-D3(BJ) against ωB97M-V": {"on_each_member's_sign": {"agree": 4, "disagree": 0}, "on_each_pair's_order": {"agree": 6, "disagree": 0}, "mean_difference": -0.04, "mean_absolute_difference_as_percent_of_the_mean_size": 0.4, "mean_absolute_difference_in_changes_between_members_as_percent_of_their_mean_size": 3.9}, "r²SCAN-D4 against ωB97M-V": {"on_each_member's_sign": {"agree": 4, "disagree": 0}, "on_each_pair's_order": {"agree": 6, "disagree": 0}, "mean_difference": 0.0075, "mean_absolute_difference_as_percent_of_the_mean_size": 0.6, "mean_absolute_difference_in_changes_between_members_as_percent_of_their_mean_size": 14.9}, "B2GP-PLYP-D3(BJ) against ωB97M-V": {"on_each_member's_sign": {"agree": 4, "disagree": 0}, "on_each_pair's_order": {"agree": 6, "disagree": 0}, "mean_difference": 0.0975, "mean_absolute_difference_as_percent_of_the_mean_size": 0.9, "mean_absolute_difference_in_changes_between_members_as_percent_of_their_mean_size": 9.3}, "CCSD(T) against ωB97M-V": {"on_each_member's_sign": {"agree": 4, "disagree": 0}, "on_each_pair's_order": {"agree": 6, "disagree": 0}, "mean_difference": 0.295, "mean_absolute_difference_as_percent_of_the_mean_size": 2.8, "mean_absolute_difference_in_changes_between_members_as_percent_of_their_mean_size": 15.2}}}, {"quantity": "the threshold at 0 K of dissociative attachment, with the electron on what remains, in eV", "methods_and_checks": ["A threshold is the least energy that an electron has to bring for the parts at rest, with no barrier or resonance calculated, and a negative one means that the step gives out energy. Single points in PySCF, in a triple-zeta basis with diffuse functions (quadruple zeta for CCSD(T)), on ωB97X-D3(BJ) structures, with a shared spin–orbit shift and, unless the value is vertical, zero-point energy. A member may never have been made. Each ion has the lowest form that any start reached. Other isomers weren't searched for, and may lie lower. Thresholds of attachment aren't checked against measurements."], "members": [{"member": "e⁻ + TiCp(NH2)2 → Ti(NH2)2⁻ + Cp (X = Cp)", "note": "In the reference determinant of CCSD(T), Ti(NH2)2⁻ is a mixture of spins (⟨S²⟩ is 1.18, against 0.75 for a pure doublet), which makes CCSD(T) and B2GP-PLYP-D3(BJ) less sure.", "ωB97M-V": 3.79, "PBE0-D3(BJ)": 3.82, "r²SCAN-D4": 3.82, "B2GP-PLYP-D3(BJ)": 4.05, "CCSD(T)": 3.97}, {"member": "e⁻ + TiCl(NH2)2 → Ti(NH2)2⁻ + Cl (X = Cl)", "note": "In the reference determinant of CCSD(T), Ti(NH2)2⁻ is a mixture of spins (⟨S²⟩ is 1.18, against 0.75 for a pure doublet), which makes CCSD(T) and B2GP-PLYP-D3(BJ) less sure.", "ωB97M-V": 4.61, "PBE0-D3(BJ)": 4.68, "r²SCAN-D4": 4.85, "B2GP-PLYP-D3(BJ)": 4.77, "CCSD(T)": 4.62}, {"member": "e⁻ + Ti(NH2)3 → Ti(NH2)2⁻ + NH2 (X = NH2, amido)", "note": "In the reference determinant of CCSD(T), Ti(NH2)2⁻ is a mixture of spins (⟨S²⟩ is 1.18, against 0.75 for a pure doublet), which makes CCSD(T) and B2GP-PLYP-D3(BJ) less sure.", "ωB97M-V": 3.65, "PBE0-D3(BJ)": 3.66, "r²SCAN-D4": 3.74, "B2GP-PLYP-D3(BJ)": 3.79, "CCSD(T)": 3.72}, {"member": "e⁻ + Ti(NH2)2(NMe2) → Ti(NH2)2⁻ + NMe2 (X = NMe2, dimethylamido)", "note": "In the reference determinant of CCSD(T), Ti(NH2)2⁻ is a mixture of spins (⟨S²⟩ is 1.18, against 0.75 for a pure doublet), which makes CCSD(T) and B2GP-PLYP-D3(BJ) less sure.", "ωB97M-V": 3.11, "PBE0-D3(BJ)": 3.17, "r²SCAN-D4": 3.24, "B2GP-PLYP-D3(BJ)": 3.37, "CCSD(T)": 3.33}], "agreement": {"margin": 0.05, "all methods": {"on_each_member's_sign": {"agree": 4, "disagree": 0}, "on_each_pair's_order": {"agree": 6, "disagree": 0}}, "PBE0-D3(BJ) against ωB97M-V": {"on_each_member's_sign": {"agree": 4, "disagree": 0}, "on_each_pair's_order": {"agree": 6, "disagree": 0}, "mean_difference": 0.0425, "mean_absolute_difference_as_percent_of_the_mean_size": 1.1, "mean_absolute_difference_in_changes_between_members_as_percent_of_their_mean_size": 4.5}, "r²SCAN-D4 against ωB97M-V": {"on_each_member's_sign": {"agree": 4, "disagree": 0}, "on_each_pair's_order": {"agree": 6, "disagree": 0}, "mean_difference": 0.122, "mean_absolute_difference_as_percent_of_the_mean_size": 3.2, "mean_absolute_difference_in_changes_between_members_as_percent_of_their_mean_size": 14.4}, "B2GP-PLYP-D3(BJ) against ωB97M-V": {"on_each_member's_sign": {"agree": 4, "disagree": 0}, "on_each_pair's_order": {"agree": 6, "disagree": 0}, "mean_difference": 0.205, "mean_absolute_difference_as_percent_of_the_mean_size": 5.4, "mean_absolute_difference_in_changes_between_members_as_percent_of_their_mean_size": 9.9}, "CCSD(T) against ωB97M-V": {"on_each_member's_sign": {"agree": 4, "disagree": 0}, "on_each_pair's_order": {"agree": 6, "disagree": 0}, "mean_difference": 0.12, "mean_absolute_difference_as_percent_of_the_mean_size": 3.2, "mean_absolute_difference_in_changes_between_members_as_percent_of_their_mean_size": 15.9}}}]}